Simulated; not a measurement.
{"material": "amorphous Ba₀.₈Si₀.₂O₁.₂ on GaN", "family": "amorphous insulators on GaN and silicon carbide", "design": {"channel": "GaN", "host": "Ba", "guest": "Si", "share": 0.2, "nitrogen": 0}, "what": "one periodic stack of amorphous Ba₀.₈Si₀.₂O₁.₂ and GaN(0001), with two interfaces", "formula": "Ba36Ga120H18N120O63Si9", "method": "Quenched from the melt with the learned potential PET-MAD, and partly relaxed in r²SCAN with the channel's inner planes held. The barriers use this stack's line-up, HSE06 edges for the channel, and dielectric-dependent PBE0 edges for the vibrating glass. The channel is two mirrored halves, whose backs are capped with hydrogen and face each other across a gap.", "check_against_measurements": {"summary": "Barriers for holes were compared with 18 photoemission values from three groups, mostly of simple oxides on GaN. A change of insulator within one group's values was 0.63 eV off, against 1.03 eV for predicting no change, but among the metal oxides alone it was hardly better than predicting no change. Barriers for electrons failed the same check (1.6 eV off, no better than no change), and oxynitrides, the interface's own dipole and the other properties are unchecked.", "properties": {"barrier for holes": {"bar": "missed, with an error in a change of 0.63 eV, where 0.5 was allowed and predicting no change gives 1.03", "least_change_taken_as_resolved": "0.65 eV"}}, "failed": {"barrier for electrons": "an error in a change of 1.63 eV, against a bar of 0.50 and 1.60 for predicting no change"}}, "known_limit": "Against 12 measured cases on GaN and SiC, ten of this method's conduction edges were within about 0.8 eV, as often high as low. MgO's was about 3 eV too low, and that of an oxide of Al and Ti 1.5 eV too high. So a change in the barrier for electrons between insulators was no better than predicting none.", "caveats": ["By our own rule, a cell is partly crystallised if its cations' strongest Bragg peak is over half a perfect crystal's. Glassy ones have 0.15 to 0.4 of it, and some lie between.", "The hybrid's gaps of these glasses can miss those of real films by about 2 eV either way. Silica's is 9.9 eV against a measured 8.9 (Afanas'ev and Stesmans, 2000), and MgO's barriers on GaN are 2.3 eV for holes and 0.1 for electrons, against a measured 1.2 and 2.8 (Supardan and colleagues, 2019)."], "quench_ps": 13.8, "partly_crystallised": false, "strongest_bragg_peak_of_the_cations": 0.238, "barriers_ev": {"electrons": 2.106, "holes": -0.351}, "r2scan_gap_at_one_k_point_ev": 1.175, "largest_force_left_ev_angstrom": 0.155, "structure_from_learned_potential": {"lattice_angstrom": [[9.567, 5.524, 0.0], [-9.567, 5.524, 0.0], [0.0, 0.0, 51.125]], "sites_fractional": [["Ga", 0.0031, 0.5038, 0.5383], ["Ga", 0.1704, 0.8404, 0.5482], ["Ga", 0.0003, 0.0017, 0.5491], ["Ga", 0.1696, 0.3389, 0.5419], ["Ga", 0.3253, 0.6618, 0.5499], ["Ga", 0.341, 0.1689, 0.5489], ["Ga", 0.499, 0.4988, 0.553], ["Ga", 0.6705, 0.8348, 0.5492], ["Ga", 0.503, 0.0007, 0.5484], ["Ga", 0.6739, 0.3348, 0.553], ["Ga", 0.8349, 0.6713, 0.5489], ["Ga", 0.8475, 0.177, 0.5503], ["N", 0.1681, 0.6743, 0.5346], ["N", 0.3375, 0.0027, 0.5352], ["N", 0.1698, 0.1692, 0.5376], ["N", 0.338, 0.5029, 0.5356], ["N", 0.499, 0.8294, 0.5379], ["N", 0.5072, 0.3366, 0.5381], ["N", 0.6648, 0.6645, 0.5371], ["N", 0.8356, 0.0044, 0.5365], ["N", 0.6738, 0.1687, 0.5378], ["N", 0.8344, 0.5036, 0.5367], ["N", 0.0028, 0.837, 0.536], ["N", 0.005, 0.3384, 0.5329], ["Ga", 0.1702, 0.6708, 0.4965], ["Ga", 0.3343, 0.0006, 0.4976], ["Ga", 0.1671, 0.1648, 0.4976], ["Ga", 0.3368, 0.5025, 0.4975], ["Ga", 0.5006, 0.8332, 0.4987], ["Ga", 0.5016, 0.3346, 0.4994], ["Ga", 0.6654, 0.6659, 0.4987], ["Ga", 0.8331, 0.0003, 0.4983], ["Ga", 0.6677, 0.1675, 0.4991], ["Ga", 0.8292, 0.5, 0.4974], ["Ga", 0.0003, 0.8334, 0.498], ["Ga", 0.9989, 0.331, 0.4951], ["N", 0.0, 0.5, 0.4855], ["N", 0.1667, 0.8333, 0.4855], ["N", 0.0, 0.0, 0.4855], ["N", 0.1667, 0.3333, 0.4855], ["N", 0.3333, 0.6667, 0.4855], ["N", 0.3333, 0.1667, 0.4855], ["N", 0.5, 0.5, 0.4855], ["N", 0.6667, 0.8333, 0.4855], ["N", 0.5, 0.0, 0.4855], ["N", 0.6667, 0.3333, 0.4855], ["N", 0.8333, 0.6667, 0.4855], ["N", 0.8333, 0.1667, 0.4855], ["Ga", 0.0, 0.5, 0.4472], ["Ga", 0.1667, 0.8333, 0.4472], ["Ga", 0.0, 0.0, 0.4472], ["Ga", 0.1667, 0.3333, 0.4472], ["Ga", 0.3333, 0.6667, 0.4472], ["Ga", 0.3333, 0.1667, 0.4472], ["Ga", 0.5, 0.5, 0.4472], ["Ga", 0.6667, 0.8333, 0.4472], ["Ga", 0.5, 0.0, 0.4472], ["Ga", 0.6667, 0.3333, 0.4472], ["Ga", 0.8333, 0.6667, 0.4472], ["Ga", 0.8333, 0.1667, 0.4472], ["N", 0.1667, 0.6667, 0.4347], ["N", 0.3333, 1.0, 0.4347], ["N", 0.1667, 0.1667, 0.4347], ["N", 0.3333, 0.5, 0.4347], ["N", 0.5, 0.8333, 0.4347], ["N", 0.5, 0.3333, 0.4347], ["N", 0.6667, 0.6667, 0.4347], ["N", 0.8333, 1.0, 0.4347], ["N", 0.6667, 0.1667, 0.4347], ["N", 0.8333, 0.5, 0.4347], ["N", 0.0, 0.8333, 0.4347], ["N", 1.0, 0.3333, 0.4347], ["Ga", 0.1667, 0.6667, 0.3964], ["Ga", 0.3333, 1.0, 0.3964], ["Ga", 0.1667, 0.1667, 0.3964], ["Ga", 0.3333, 0.5, 0.3964], ["Ga", 0.5, 0.8333, 0.3964], ["Ga", 0.5, 0.3333, 0.3964], ["Ga", 0.6667, 0.6667, 0.3964], ["Ga", 0.8333, 1.0, 0.3964], ["Ga", 0.6667, 0.1667, 0.3964], ["Ga", 0.8333, 0.5, 0.3964], ["Ga", 0.0, 0.8333, 0.3964], ["Ga", 1.0, 0.3333, 0.3964], ["N", 0.0, 0.5, 0.3839], ["N", 0.1667, 0.8333, 0.3839], ["N", 0.0, 0.0, 0.3839], ["N", 0.1667, 0.3333, 0.3839], ["N", 0.3333, 0.6667, 0.3839], ["N", 0.3333, 0.1667, 0.3839], ["N", 0.5, 0.5, 0.3839], ["N", 0.6667, 0.8333, 0.3839], ["N", 0.5, 0.0, 0.3839], ["N", 0.6667, 0.3333, 0.3839], ["N", 0.8333, 0.6667, 0.3839], ["N", 0.8333, 0.1667, 0.3839], ["Ga", 0.0, 0.5, 0.3456], ["Ga", 0.1667, 0.8333, 0.3456], ["Ga", 0.0, 0.0, 0.3456], ["Ga", 0.1667, 0.3333, 0.3456], ["Ga", 0.3333, 0.6667, 0.3456], ["Ga", 0.3333, 0.1667, 0.3456], ["Ga", 0.5, 0.5, 0.3456], ["Ga", 0.6667, 0.8333, 0.3456], ["Ga", 0.5, 0.0, 0.3456], ["Ga", 0.6667, 0.3333, 0.3456], ["Ga", 0.8333, 0.6667, 0.3456], ["Ga", 0.8333, 0.1667, 0.3456], ["N", 0.1667, 0.6667, 0.3331], ["N", 0.3333, 1.0, 0.3331], ["N", 0.1667, 0.1667, 0.3331], ["N", 0.3333, 0.5, 0.3331], ["N", 0.5, 0.8333, 0.3331], ["N", 0.5, 0.3333, 0.3331], ["N", 0.6667, 0.6667, 0.3331], ["N", 0.8333, 1.0, 0.3331], ["N", 0.6667, 0.1667, 0.3331], ["N", 0.8333, 0.5, 0.3331], ["N", 0.0, 0.8333, 0.3331], ["N", 1.0, 0.3333, 0.3331], ["H", 0.3333, 1.0, 0.3131], ["H", 0.1667, 0.1667, 0.3131], ["H", 0.3333, 0.5, 0.3131], ["H", 0.5, 0.8333, 0.3131], ["H", 0.6667, 0.6667, 0.3131], ["H", 0.6667, 0.1667, 0.3131], ["H", 0.8333, 0.5, 0.3131], ["H", 0.0, 0.8333, 0.3131], ["H", 1.0, 0.3333, 0.3131], ["Ga", 0.0031, 0.4999, 0.0096], ["Ga", 0.1617, 0.8305, 0.9961], ["Ga", 0.9992, 0.0048, 0.9994], ["Ga", 0.1676, 0.333, 0.0011], ["Ga", 0.3457, 0.6703, 0.998], ["Ga", 0.3324, 0.1605, 0.9981], ["Ga", 0.4995, 0.5025, 0.9977], ["Ga", 0.676, 0.8345, 0.9987], ["Ga", 0.5008, 0.0, 0.9971], ["Ga", 0.6679, 0.3343, 0.0108], ["Ga", 0.8276, 0.6569, 0.9974], ["Ga", 0.8303, 0.1652, 0.0024], ["N", 0.1729, 0.6678, 0.0109], ["N", 0.3307, 0.993, 0.0112], ["N", 0.1704, 0.1671, 0.0124], ["N", 0.3339, 0.5003, 0.0119], ["N", 0.5066, 0.8365, 0.0113], ["N", 0.4993, 0.335, 0.0118], ["N", 0.6656, 0.6617, 0.012], ["N", 0.8357, 0.0029, 0.0138], ["N", 0.6643, 0.1647, 0.0136], ["N", 0.8369, 0.501, 0.0152], ["N", 0.9953, 0.8315, 0.0101], ["N", 0.9998, 0.3315, 0.0145], ["Ga", 0.172, 0.6716, 0.051], ["Ga", 0.3332, 0.999, 0.0495], ["Ga", 0.1669, 0.1657, 0.0506], ["Ga", 0.3339, 0.5009, 0.0504], ["Ga", 0.5019, 0.8343, 0.0498], ["Ga", 0.4952, 0.3337, 0.0513], ["Ga", 0.6664, 0.6661, 0.05], ["Ga", 0.8336, 0.9987, 0.0512], ["Ga", 0.6656, 0.1624, 0.0522], ["Ga", 0.8343, 0.5032, 0.0536], ["Ga", 0.9997, 0.8335, 0.0493], ["Ga", 0.0002, 0.3307, 0.0526], ["N", 0.0, 0.5, 0.0633], ["N", 0.1667, 0.8333, 0.0633], ["N", 0.0, 0.0, 0.0633], ["N", 0.1667, 0.3333, 0.0633], ["N", 0.3333, 0.6667, 0.0633], ["N", 0.3333, 0.1667, 0.0633], ["N", 0.5, 0.5, 0.0633], ["N", 0.6667, 0.8333, 0.0633], ["N", 0.5, 0.0, 0.0633], ["N", 0.6667, 0.3333, 0.0633], ["N", 0.8333, 0.6667, 0.0633], ["N", 0.8333, 0.1667, 0.0633], ["Ga", 0.0, 0.5, 0.1016], ["Ga", 0.1667, 0.8333, 0.1016], ["Ga", 0.0, 0.0, 0.1016], ["Ga", 0.1667, 0.3333, 0.1016], ["Ga", 0.3333, 0.6667, 0.1016], ["Ga", 0.3333, 0.1667, 0.1016], ["Ga", 0.5, 0.5, 0.1016], ["Ga", 0.6667, 0.8333, 0.1016], ["Ga", 0.5, 0.0, 0.1016], ["Ga", 0.6667, 0.3333, 0.1016], ["Ga", 0.8333, 0.6667, 0.1016], ["Ga", 0.8333, 0.1667, 0.1016], ["N", 0.1667, 0.6667, 0.1141], ["N", 0.3333, 1.0, 0.1141], ["N", 0.1667, 0.1667, 0.1141], ["N", 0.3333, 0.5, 0.1141], ["N", 0.5, 0.8333, 0.1141], ["N", 0.5, 0.3333, 0.1141], ["N", 0.6667, 0.6667, 0.1141], ["N", 0.8333, 1.0, 0.1141], ["N", 0.6667, 0.1667, 0.1141], ["N", 0.8333, 0.5, 0.1141], ["N", 0.0, 0.8333, 0.1141], ["N", 1.0, 0.3333, 0.1141], ["Ga", 0.1667, 0.6667, 0.1524], ["Ga", 0.3333, 1.0, 0.1524], ["Ga", 0.1667, 0.1667, 0.1524], ["Ga", 0.3333, 0.5, 0.1524], ["Ga", 0.5, 0.8333, 0.1524], ["Ga", 0.5, 0.3333, 0.1524], ["Ga", 0.6667, 0.6667, 0.1524], ["Ga", 0.8333, 1.0, 0.1524], ["Ga", 0.6667, 0.1667, 0.1524], ["Ga", 0.8333, 0.5, 0.1524], ["Ga", 0.0, 0.8333, 0.1524], ["Ga", 1.0, 0.3333, 0.1524], ["N", 0.0, 0.5, 0.1649], ["N", 0.1667, 0.8333, 0.1649], ["N", 0.0, 0.0, 0.1649], ["N", 0.1667, 0.3333, 0.1649], ["N", 0.3333, 0.6667, 0.1649], ["N", 0.3333, 0.1667, 0.1649], ["N", 0.5, 0.5, 0.1649], ["N", 0.6667, 0.8333, 0.1649], ["N", 0.5, 0.0, 0.1649], ["N", 0.6667, 0.3333, 0.1649], ["N", 0.8333, 0.6667, 0.1649], ["N", 0.8333, 0.1667, 0.1649], ["Ga", 0.0, 0.5, 0.2032], ["Ga", 0.1667, 0.8333, 0.2032], ["Ga", 0.0, 0.0, 0.2032], ["Ga", 0.1667, 0.3333, 0.2032], ["Ga", 0.3333, 0.6667, 0.2032], ["Ga", 0.3333, 0.1667, 0.2032], ["Ga", 0.5, 0.5, 0.2032], ["Ga", 0.6667, 0.8333, 0.2032], ["Ga", 0.5, 0.0, 0.2032], ["Ga", 0.6667, 0.3333, 0.2032], ["Ga", 0.8333, 0.6667, 0.2032], ["Ga", 0.8333, 0.1667, 0.2032], ["N", 0.1667, 0.6667, 0.2157], ["N", 0.3333, 1.0, 0.2157], ["N", 0.1667, 0.1667, 0.2157], ["N", 0.3333, 0.5, 0.2157], ["N", 0.5, 0.8333, 0.2157], ["N", 0.5, 0.3333, 0.2157], ["N", 0.6667, 0.6667, 0.2157], ["N", 0.8333, 1.0, 0.2157], ["N", 0.6667, 0.1667, 0.2157], ["N", 0.8333, 0.5, 0.2157], ["N", 0.0, 0.8333, 0.2157], ["N", 1.0, 0.3333, 0.2157], ["H", 0.3333, 1.0, 0.2357], ["H", 0.1667, 0.1667, 0.2357], ["H", 0.3333, 0.5, 0.2357], ["H", 0.5, 0.8333, 0.2357], ["H", 0.6667, 0.6667, 0.2357], ["H", 0.6667, 0.1667, 0.2357], ["H", 0.8333, 0.5, 0.2357], ["H", 0.0, 0.8333, 0.2357], ["H", 1.0, 0.3333, 0.2357], ["Si", 0.156, 0.5798, 0.6588], ["Si", 0.4332, 0.5916, 0.9421], ["O", 0.4737, 0.4935, 0.9612], ["Ba", 0.0312, 0.2219, 0.6882], ["O", 0.9258, 0.9851, 0.875], ["O", 0.7014, 0.8379, 0.5856], ["O", 0.3066, 0.2971, 0.6514], ["O", 0.8106, 0.5866, 0.9647], ["O", 0.5455, 0.2685, 0.7401], ["O", 0.1037, 0.7191, 0.7552], ["Ba", 0.5175, 0.8396, 0.7889], ["Ba", 0.0194, 0.3279, 0.8779], ["O", 0.897, 0.064, 0.7309], ["O", 0.1665, 0.06, 0.7806], ["Ba", 0.4413, 0.1876, 0.7815], ["O", 0.1465, 0.9947, 0.8479], ["Ba", 0.8189, 0.4924, 0.6804], ["Ba", 0.7288, 0.1525, 0.6141], ["O", 0.9281, 0.2368, 0.5822], ["O", 0.9138, 0.1022, 0.6399], ["O", 0.3484, 0.0076, 0.6266], ["O", 0.6622, 0.8853, 0.6526], ["Ba", 0.6845, 0.8463, 0.7113], ["O", 0.4643, 0.4846, 0.5877], ["Ba", 0.1413, 0.2595, 0.6125], ["Ba", 0.4452, 0.6756, 0.6146], ["O", 0.7576, 0.2329, 0.8598], ["O", 0.8933, 0.5959, 0.8398], ["O", 0.4287, 0.6394, 0.7332], ["Ba", 0.5124, 0.3251, 0.621], ["O", 0.1048, 0.4944, 0.6864], ["O", 0.496, 0.2283, 0.9089], ["Ba", 0.7374, 0.2029, 0.7393], ["O", 0.6551, 0.2593, 0.6557], ["O", 0.8592, 0.5685, 0.7792], ["Ba", 0.0203, 0.5694, 0.6019], ["O", 0.1351, 0.9717, 0.8999], ["O", 0.1883, 0.2115, 0.8758], ["Ba", 0.3898, 0.509, 0.6842], ["O", 0.8458, 0.1809, 0.9665], ["Ba", 0.6115, 0.3227, 0.9493], ["O", 0.6159, 0.5236, 0.6945], ["Ba", 0.4402, 0.5504, 0.8774], ["O", 0.1381, 0.7988, 0.961], ["Ba", 0.2368, 0.255, 0.8242], ["Si", 0.3738, 0.7712, 0.8504], ["Ba", 0.091, 0.5414, 0.9432], ["O", 0.0062, 0.2406, 0.8235], ["O", 0.001, 0.4393, 0.764], ["Ba", 0.9155, 0.0715, 0.7817], ["O", 0.6758, 0.1073, 0.7861], ["O", 0.4481, 0.4166, 0.7846], ["Ba", 0.433, 0.1257, 0.8641], ["O", 0.1456, 0.4792, 0.6344], ["O", 0.124, 0.3276, 0.966], ["Ba", 0.7574, 0.0088, 0.8455], ["O", 0.1941, 0.8534, 0.5846], ["O", 0.7283, 0.8437, 0.9653], ["O", 0.0553, 0.6463, 0.6507], ["O", 0.9832, 0.9815, 0.5851], ["Ba", 0.501, 0.986, 0.6668], ["Ba", 0.7356, 0.4264, 0.8776], ["Ba", 0.3305, 0.9607, 0.9311], ["O", 0.2449, 0.9594, 0.6955], ["Si", 0.9859, 0.1865, 0.9545], ["O", 0.7365, 0.8407, 0.7966], ["O", 0.3204, 0.7036, 0.6624], ["O", 0.8741, 0.5187, 0.7289], ["Si", 0.8451, 0.8399, 0.5955], ["O", 0.3016, 0.4928, 0.9228], ["Ba", 0.254, 0.4222, 0.7556], ["O", 0.3198, 0.8262, 0.8254], ["Ba", 0.6763, 0.5944, 0.8147], ["O", 0.4771, 0.9918, 0.5846], ["Ba", 0.257, 0.2412, 0.9264], ["O", 0.2407, 0.2744, 0.7162], ["O", 0.9773, 0.1933, 0.9235], ["Ba", 0.2803, 0.7585, 0.7174], ["O", 0.5329, 0.0285, 0.9623], ["Ba", 0.6664, 0.9583, 0.9316], ["O", 0.3553, 0.1644, 0.9633], ["O", 0.257, 0.6121, 0.5824], ["Ba", 0.43, 0.2268, 0.6957], ["Ba", 0.8712, 0.3668, 0.8119], ["O", 0.5151, 0.401, 0.8494], ["O", 0.5592, 0.69, 0.9222], ["Ba", 0.0921, 0.7288, 0.8708], ["Ba", 0.641, 0.5259, 0.7442], ["O", 0.3351, 0.1343, 0.5846], ["Si", 0.8279, 0.9404, 0.6497], ["O", 0.9736, 0.5264, 0.9029], ["O", 0.4036, 0.8788, 0.8753], ["Si", 0.3358, 0.9926, 0.5956], ["O", 0.557, 0.9742, 0.7132], ["O", 0.0101, 0.0564, 0.9637], ["O", 0.2526, 0.6116, 0.8594], ["O", 0.7117, 0.3487, 0.5875], ["Ba", 0.1177, 0.9081, 0.6538], ["Ba", 0.0862, 0.8125, 0.8037], ["Si", 0.9628, 0.5614, 0.7563], ["O", 0.8491, 0.8395, 0.6274], ["O", 0.8492, 0.7015, 0.585], ["O", 0.3739, 0.6732, 0.9616], ["Ba", 0.8993, 0.8052, 0.9374], ["Ba", 0.1019, 0.998, 0.7319], ["O", 0.9033, 0.9276, 0.676], ["Si", 0.0914, 0.0375, 0.8746], ["O", 0.5153, 0.7657, 0.8424]]}, "structure_after_r2scan": {"lattice_angstrom": [[9.567, 5.524, 0.0], [-9.567, 5.524, 0.0], [0.0, 0.0, 51.125]], "sites_fractional": [["Ga", 0.0027, 0.503, 0.5391], ["Ga", 0.1677, 0.8378, 0.5483], ["Ga", 0.9968, 0.9987, 0.55], ["Ga", 0.1682, 0.3406, 0.5444], ["Ga", 0.3225, 0.6566, 0.5509], ["Ga", 0.337, 0.1675, 0.5492], ["Ga", 0.499, 0.4966, 0.5517], ["Ga", 0.6666, 0.8319, 0.5496], ["Ga", 0.4984, 0.9991, 0.5494], ["Ga", 0.6728, 0.3323, 0.5529], ["Ga", 0.8323, 0.6693, 0.5488], ["Ga", 0.8443, 0.1737, 0.5507], ["N", 0.1679, 0.673, 0.5349], ["N", 0.3346, 0.0013, 0.5353], ["N", 0.1658, 0.1686, 0.538], ["N", 0.3368, 0.5008, 0.5354], ["N", 0.4952, 0.8278, 0.5385], ["N", 0.5055, 0.3323, 0.5376], ["N", 0.6642, 0.6643, 0.5366], ["N", 0.833, 0.0015, 0.5366], ["N", 0.6707, 0.1649, 0.5379], ["N", 0.8335, 0.5025, 0.5364], ["N", 0.0009, 0.8357, 0.5361], ["N", 0.0026, 0.3367, 0.5334], ["Ga", 0.1703, 0.6707, 0.4969], ["Ga", 0.3342, 0.0005, 0.4979], ["Ga", 0.1666, 0.1654, 0.4983], ["Ga", 0.3357, 0.5015, 0.4978], ["Ga", 0.4998, 0.8328, 0.4993], ["Ga", 0.5013, 0.3338, 0.4994], ["Ga", 0.6653, 0.6661, 0.4987], ["Ga", 0.8328, 0.9999, 0.4987], ["Ga", 0.6672, 0.1666, 0.4994], ["Ga", 0.8294, 0.5, 0.4976], ["Ga", 0.0001, 0.8336, 0.4983], ["Ga", 0.9993, 0.331, 0.4958], ["N", 0.0, 0.5, 0.4855], ["N", 0.1667, 0.8333, 0.4855], ["N", 0.0, 0.0, 0.4855], ["N", 0.1667, 0.3333, 0.4855], ["N", 0.3333, 0.6667, 0.4855], ["N", 0.3333, 0.1667, 0.4855], ["N", 0.5, 0.5, 0.4855], ["N", 0.6667, 0.8333, 0.4855], ["N", 0.5, 0.0, 0.4855], ["N", 0.6667, 0.3333, 0.4855], ["N", 0.8333, 0.6667, 0.4855], ["N", 0.8333, 0.1667, 0.4855], ["Ga", 0.0, 0.5, 0.4472], ["Ga", 0.1667, 0.8333, 0.4472], ["Ga", 0.0, 0.0, 0.4472], ["Ga", 0.1667, 0.3333, 0.4472], ["Ga", 0.3333, 0.6667, 0.4472], ["Ga", 0.3333, 0.1667, 0.4472], ["Ga", 0.5, 0.5, 0.4472], ["Ga", 0.6667, 0.8333, 0.4472], ["Ga", 0.5, 0.0, 0.4472], ["Ga", 0.6667, 0.3333, 0.4472], ["Ga", 0.8333, 0.6667, 0.4472], ["Ga", 0.8333, 0.1667, 0.4472], ["N", 0.1667, 0.6667, 0.4347], ["N", 0.3333, 1.0, 0.4347], ["N", 0.1667, 0.1667, 0.4347], ["N", 0.3333, 0.5, 0.4347], ["N", 0.5, 0.8333, 0.4347], ["N", 0.5, 0.3333, 0.4347], ["N", 0.6667, 0.6667, 0.4347], ["N", 0.8333, 1.0, 0.4347], ["N", 0.6667, 0.1667, 0.4347], ["N", 0.8333, 0.5, 0.4347], ["N", 0.0, 0.8333, 0.4347], ["N", 1.0, 0.3333, 0.4347], ["Ga", 0.1667, 0.6667, 0.3964], ["Ga", 0.3333, 1.0, 0.3964], ["Ga", 0.1667, 0.1667, 0.3964], ["Ga", 0.3333, 0.5, 0.3964], ["Ga", 0.5, 0.8333, 0.3964], ["Ga", 0.5, 0.3333, 0.3964], ["Ga", 0.6667, 0.6667, 0.3964], ["Ga", 0.8333, 1.0, 0.3964], ["Ga", 0.6667, 0.1667, 0.3964], ["Ga", 0.8333, 0.5, 0.3964], ["Ga", 0.0, 0.8333, 0.3964], ["Ga", 1.0, 0.3333, 0.3964], ["N", 0.0, 0.5, 0.3839], ["N", 0.1667, 0.8333, 0.3839], ["N", 0.0, 0.0, 0.3839], ["N", 0.1667, 0.3333, 0.3839], ["N", 0.3333, 0.6667, 0.3839], ["N", 0.3333, 0.1667, 0.3839], ["N", 0.5, 0.5, 0.3839], ["N", 0.6667, 0.8333, 0.3839], ["N", 0.5, 0.0, 0.3839], ["N", 0.6667, 0.3333, 0.3839], ["N", 0.8333, 0.6667, 0.3839], ["N", 0.8333, 0.1667, 0.3839], ["Ga", 0.0, 0.5, 0.3456], ["Ga", 0.1667, 0.8333, 0.3456], ["Ga", 0.0, 0.0, 0.3456], ["Ga", 0.1667, 0.3333, 0.3456], ["Ga", 0.3333, 0.6667, 0.3456], ["Ga", 0.3333, 0.1667, 0.3456], ["Ga", 0.5, 0.5, 0.3456], ["Ga", 0.6667, 0.8333, 0.3456], ["Ga", 0.5, 0.0, 0.3456], ["Ga", 0.6667, 0.3333, 0.3456], ["Ga", 0.8333, 0.6667, 0.3456], ["Ga", 0.8333, 0.1667, 0.3456], ["N", 0.1667, 0.6667, 0.3331], ["N", 0.3333, 1.0, 0.3331], ["N", 0.1667, 0.1667, 0.3331], ["N", 0.3333, 0.5, 0.3331], ["N", 0.5, 0.8333, 0.3331], ["N", 0.5, 0.3333, 0.3331], ["N", 0.6667, 0.6667, 0.3331], ["N", 0.8333, 1.0, 0.3331], ["N", 0.6667, 0.1667, 0.3331], ["N", 0.8333, 0.5, 0.3331], ["N", 0.0, 0.8333, 0.3331], ["N", 1.0, 0.3333, 0.3331], ["H", 0.3333, 1.0, 0.3131], ["H", 0.1667, 0.1667, 0.3131], ["H", 0.3333, 0.5, 0.3131], ["H", 0.5, 0.8333, 0.3131], ["H", 0.6667, 0.6667, 0.3131], ["H", 0.6667, 0.1667, 0.3131], ["H", 0.8333, 0.5, 0.3131], ["H", 0.0, 0.8333, 0.3131], ["H", 1.0, 0.3333, 0.3131], ["Ga", 0.0023, 0.4998, 0.0089], ["Ga", 0.1581, 0.8281, 0.9961], ["Ga", 0.9957, 0.0043, 0.9985], ["Ga", 0.1662, 0.3327, 0.001], ["Ga", 0.3421, 0.6688, 0.998], ["Ga", 0.3298, 0.1592, 0.9977], ["Ga", 0.4974, 0.5015, 0.9972], ["Ga", 0.6737, 0.8328, 0.9985], ["Ga", 0.4987, 0.9985, 0.9967], ["Ga", 0.6686, 0.3378, 0.0089], ["Ga", 0.8237, 0.6548, 0.9973], ["Ga", 0.8281, 0.1648, 0.0026], ["N", 0.1719, 0.6676, 0.0115], ["N", 0.3286, 0.9917, 0.0111], ["N", 0.1675, 0.1659, 0.0122], ["N", 0.3324, 0.4996, 0.0121], ["N", 0.5047, 0.8354, 0.0112], ["N", 0.4978, 0.3343, 0.0116], ["N", 0.6626, 0.6603, 0.0122], ["N", 0.8336, 0.0024, 0.0137], ["N", 0.6622, 0.1662, 0.0133], ["N", 0.8374, 0.5017, 0.0155], ["N", 0.992, 0.8314, 0.01], ["N", 0.9983, 0.3311, 0.0146], ["Ga", 0.1716, 0.6711, 0.0507], ["Ga", 0.3328, 0.9986, 0.0492], ["Ga", 0.1664, 0.1654, 0.0502], ["Ga", 0.3339, 0.5008, 0.0502], ["Ga", 0.5017, 0.8342, 0.0495], ["Ga", 0.4957, 0.3337, 0.0507], ["Ga", 0.6658, 0.6658, 0.0498], ["Ga", 0.8335, 0.9987, 0.0509], ["Ga", 0.6651, 0.1634, 0.0516], ["Ga", 0.834, 0.5027, 0.0533], ["Ga", 0.9989, 0.8336, 0.0489], ["Ga", 0.0002, 0.3311, 0.0523], ["N", 0.0, 0.5, 0.0633], ["N", 0.1667, 0.8333, 0.0633], ["N", 0.0, 0.0, 0.0633], ["N", 0.1667, 0.3333, 0.0633], ["N", 0.3333, 0.6667, 0.0633], ["N", 0.3333, 0.1667, 0.0633], ["N", 0.5, 0.5, 0.0633], ["N", 0.6667, 0.8333, 0.0633], ["N", 0.5, 0.0, 0.0633], ["N", 0.6667, 0.3333, 0.0633], ["N", 0.8333, 0.6667, 0.0633], ["N", 0.8333, 0.1667, 0.0633], ["Ga", 0.0, 0.5, 0.1016], ["Ga", 0.1667, 0.8333, 0.1016], ["Ga", 0.0, 0.0, 0.1016], ["Ga", 0.1667, 0.3333, 0.1016], ["Ga", 0.3333, 0.6667, 0.1016], ["Ga", 0.3333, 0.1667, 0.1016], ["Ga", 0.5, 0.5, 0.1016], ["Ga", 0.6667, 0.8333, 0.1016], ["Ga", 0.5, 0.0, 0.1016], ["Ga", 0.6667, 0.3333, 0.1016], ["Ga", 0.8333, 0.6667, 0.1016], ["Ga", 0.8333, 0.1667, 0.1016], ["N", 0.1667, 0.6667, 0.1141], ["N", 0.3333, 1.0, 0.1141], ["N", 0.1667, 0.1667, 0.1141], ["N", 0.3333, 0.5, 0.1141], ["N", 0.5, 0.8333, 0.1141], ["N", 0.5, 0.3333, 0.1141], ["N", 0.6667, 0.6667, 0.1141], ["N", 0.8333, 1.0, 0.1141], ["N", 0.6667, 0.1667, 0.1141], ["N", 0.8333, 0.5, 0.1141], ["N", 0.0, 0.8333, 0.1141], ["N", 1.0, 0.3333, 0.1141], ["Ga", 0.1667, 0.6667, 0.1524], ["Ga", 0.3333, 1.0, 0.1524], ["Ga", 0.1667, 0.1667, 0.1524], ["Ga", 0.3333, 0.5, 0.1524], ["Ga", 0.5, 0.8333, 0.1524], ["Ga", 0.5, 0.3333, 0.1524], ["Ga", 0.6667, 0.6667, 0.1524], ["Ga", 0.8333, 1.0, 0.1524], ["Ga", 0.6667, 0.1667, 0.1524], ["Ga", 0.8333, 0.5, 0.1524], ["Ga", 0.0, 0.8333, 0.1524], ["Ga", 1.0, 0.3333, 0.1524], ["N", 0.0, 0.5, 0.1649], ["N", 0.1667, 0.8333, 0.1649], ["N", 0.0, 0.0, 0.1649], ["N", 0.1667, 0.3333, 0.1649], ["N", 0.3333, 0.6667, 0.1649], ["N", 0.3333, 0.1667, 0.1649], ["N", 0.5, 0.5, 0.1649], ["N", 0.6667, 0.8333, 0.1649], ["N", 0.5, 0.0, 0.1649], ["N", 0.6667, 0.3333, 0.1649], ["N", 0.8333, 0.6667, 0.1649], ["N", 0.8333, 0.1667, 0.1649], ["Ga", 0.0, 0.5, 0.2032], ["Ga", 0.1667, 0.8333, 0.2032], ["Ga", 0.0, 0.0, 0.2032], ["Ga", 0.1667, 0.3333, 0.2032], ["Ga", 0.3333, 0.6667, 0.2032], ["Ga", 0.3333, 0.1667, 0.2032], ["Ga", 0.5, 0.5, 0.2032], ["Ga", 0.6667, 0.8333, 0.2032], ["Ga", 0.5, 0.0, 0.2032], ["Ga", 0.6667, 0.3333, 0.2032], ["Ga", 0.8333, 0.6667, 0.2032], ["Ga", 0.8333, 0.1667, 0.2032], ["N", 0.1667, 0.6667, 0.2157], ["N", 0.3333, 1.0, 0.2157], ["N", 0.1667, 0.1667, 0.2157], ["N", 0.3333, 0.5, 0.2157], ["N", 0.5, 0.8333, 0.2157], ["N", 0.5, 0.3333, 0.2157], ["N", 0.6667, 0.6667, 0.2157], ["N", 0.8333, 1.0, 0.2157], ["N", 0.6667, 0.1667, 0.2157], ["N", 0.8333, 0.5, 0.2157], ["N", 0.0, 0.8333, 0.2157], ["N", 1.0, 0.3333, 0.2157], ["H", 0.3333, 1.0, 0.2357], ["H", 0.1667, 0.1667, 0.2357], ["H", 0.3333, 0.5, 0.2357], ["H", 0.5, 0.8333, 0.2357], ["H", 0.6667, 0.6667, 0.2357], ["H", 0.6667, 0.1667, 0.2357], ["H", 0.8333, 0.5, 0.2357], ["H", 0.0, 0.8333, 0.2357], ["H", 1.0, 0.3333, 0.2357], ["Si", 0.1144, 0.5457, 0.6592], ["Si", 0.4223, 0.5884, 0.9423], ["O", 0.4645, 0.4924, 0.9614], ["Ba", 0.9684, 0.1932, 0.6916], ["O", 0.8803, 0.9322, 0.8848], ["O", 0.6917, 0.8298, 0.5857], ["O", 0.335, 0.3595, 0.6428], ["O", 0.7925, 0.5681, 0.9659], ["O", 0.4841, 0.2165, 0.7395], ["O", 0.047, 0.68, 0.753], ["Ba", 0.4803, 0.812, 0.7929], ["Ba", 0.9931, 0.3211, 0.8764], ["O", 0.8509, 0.0278, 0.7319], ["O", 0.1103, 0.0123, 0.7794], ["Ba", 0.3837, 0.1351, 0.7814], ["O", 0.0853, 0.9595, 0.8502], ["Ba", 0.784, 0.4619, 0.6814], ["Ba", 0.7176, 0.1378, 0.6156], ["O", 0.9234, 0.2281, 0.5827], ["O", 0.8879, 0.075, 0.6426], ["O", 0.3246, 0.0009, 0.6271], ["O", 0.6371, 0.8503, 0.6543], ["Ba", 0.6437, 0.8061, 0.7117], ["O", 0.4667, 0.4744, 0.5859], ["Ba", 0.117, 0.2327, 0.6147], ["Ba", 0.4132, 0.6155, 0.6183], ["O", 0.7296, 0.2025, 0.8613], ["O", 0.8427, 0.5542, 0.8395], ["O", 0.3929, 0.6055, 0.7356], ["Ba", 0.511, 0.3193, 0.62], ["O", 0.067, 0.4693, 0.6875], ["O", 0.4699, 0.2008, 0.9086], ["Ba", 0.6824, 0.1574, 0.7397], ["O", 0.6342, 0.2278, 0.6562], ["O", 0.8115, 0.5241, 0.7791], ["Ba", 0.996, 0.5384, 0.6013], ["O", 0.1198, 0.9578, 0.9019], ["O", 0.1325, 0.1787, 0.8774], ["Ba", 0.3524, 0.482, 0.6857], ["O", 0.8419, 0.1826, 0.9669], ["Ba", 0.6033, 0.2974, 0.9478], ["O", 0.5768, 0.4862, 0.6968], ["Ba", 0.4228, 0.5521, 0.8776], ["O", 0.1244, 0.7857, 0.9617], ["Ba", 0.1953, 0.2236, 0.8261], ["Si", 0.3268, 0.7543, 0.8532], ["Ba", 0.0782, 0.5315, 0.9409], ["O", 0.9637, 0.2032, 0.8246], ["O", 0.9701, 0.4094, 0.7659], ["Ba", 0.8788, 0.0347, 0.7823], ["O", 0.623, 0.0727, 0.7871], ["O", 0.395, 0.3668, 0.7862], ["Ba", 0.3792, 0.0899, 0.8641], ["O", 0.0965, 0.4381, 0.6354], ["O", 0.1209, 0.3288, 0.9662], ["Ba", 0.7399, 0.9778, 0.848], ["O", 0.1879, 0.8453, 0.5844], ["O", 0.7278, 0.8392, 0.9655], ["O", 0.0121, 0.609, 0.6503], ["O", 0.9724, 0.9704, 0.5858], ["Ba", 0.4682, 0.9494, 0.6655], ["Ba", 0.6928, 0.3918, 0.8777], ["Ba", 0.3175, 0.9392, 0.9301], ["O", 0.2117, 0.9258, 0.694], ["Si", 0.9822, 0.19, 0.9544], ["O", 0.7006, 0.8114, 0.8027], ["O", 0.2788, 0.6706, 0.6614], ["O", 0.8198, 0.454, 0.73], ["Si", 0.8326, 0.8282, 0.5958], ["O", 0.2918, 0.4889, 0.923], ["Ba", 0.2126, 0.3856, 0.7555], ["O", 0.2732, 0.8116, 0.8284], ["Ba", 0.6287, 0.5488, 0.8146], ["O", 0.4697, 0.9969, 0.5855], ["Ba", 0.2476, 0.2325, 0.9255], ["O", 0.194, 0.2393, 0.7117], ["O", 0.9716, 0.2044, 0.9238], ["Ba", 0.2435, 0.7264, 0.718], ["O", 0.5297, 0.0245, 0.9619], ["Ba", 0.673, 0.957, 0.9309], ["O", 0.3485, 0.1591, 0.9631], ["O", 0.2405, 0.5815, 0.5817], ["Ba", 0.3953, 0.1946, 0.6943], ["Ba", 0.8202, 0.3221, 0.8117], ["O", 0.4695, 0.3759, 0.8517], ["O", 0.5474, 0.6895, 0.9226], ["Ba", 0.0398, 0.7044, 0.8703], ["Ba", 0.5924, 0.4772, 0.7452], ["O", 0.3208, 0.1282, 0.5845], ["Si", 0.8037, 0.9109, 0.6515], ["O", 0.9302, 0.5119, 0.9045], ["O", 0.3406, 0.8484, 0.8794], ["Si", 0.3228, 0.9882, 0.596], ["O", 0.5151, 0.9335, 0.7122], ["O", 0.0039, 0.0573, 0.9629], ["O", 0.2128, 0.5895, 0.8605], ["O", 0.7168, 0.3456, 0.587], ["Ba", 0.0854, 0.8663, 0.6526], ["Ba", 0.0299, 0.7706, 0.8021], ["Si", 0.9165, 0.5172, 0.7563], ["O", 0.832, 0.8207, 0.6277], ["O", 0.8393, 0.692, 0.5848], ["O", 0.3628, 0.6696, 0.9618], ["Ba", 0.8873, 0.7874, 0.936], ["Ba", 0.0571, 0.9604, 0.7284], ["O", 0.8787, 0.8945, 0.6775], ["Si", 0.0477, 0.0063, 0.8785], ["O", 0.4763, 0.7641, 0.8458]]}, "definitions": "The barrier for holes is the channel's valence edge less the insulator's, and that for electrons is the insulator's conduction edge less the channel's. By our own rule, the glass's valence edge passes over one filled level for every 20 anions, which in oxides usually puts it 0.2 to 0.7 eV under the highest, and with nitrogen can put it further. Its conduction edge passes over up to as many empty levels that are spread over fewer than ten atoms.", "run_times": ["r²SCAN and HSE06 on the channel's crystal (4 atoms): 11 s on 16 vCPUs (Intel Xeon).", "melt, quench and vibrations of the glass with PET-MAD, 6 runs (99 atoms): 1,339 to 1,842 s each on 4 vCPUs (AMD EPYC).", "r²SCAN relaxation of the glass in the DFT code, 6 runs (99 atoms): 392 to 1,253 s each on 16 vCPUs (Intel Xeon).", "levels of the glass in the DFT code, once with HSE06 and twice with dielectric-dependent PBE0, 6 runs (99 atoms): 491 to 1,026 s each on 16 vCPUs (Intel Xeon).", "melt and quench of the insulator on the channel with PET-MAD, 10 runs (276 atoms): 1,271 to 3,115 s each on 16 vCPUs (AMD EPYC).", "r²SCAN relaxation of the stack in the DFT code, 10 runs (366 atoms): 627 to 1,611 s each on 16 vCPUs (Intel Xeon)."]}